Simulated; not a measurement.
{"step": "Si2Cl6* → SiCl2SiCl3* + Cl*", "covered_by": "Cl*, 4 in the cell, or 3.8 a nm²", "face": "δ-Ni₂Si(100)", "about": "Part of a network of reactions for the thermal atomic layer deposition of Ni2Si on itself. The slab was cut from the crystal at rev-vdW-DF2's lattice (a = 5.016, b = 3.715, c = 7.040 Å), and is 6.9 Å thick, with its lowest 44% of atoms held and Ni outermost. In rev-vdW-DF2 it had the lowest surface energy, by only 1 to 3%, of 57 endings of 9 low-index faces that aren't polar, each in its smallest cell, at chemical potentials midway between those of the film's equilibria with its two neighbouring solids. In rev-vdW-DF2's tests of this slab with Cl, CO and an adatom, a finer k-mesh than the energies' moved an energy of adsorption by up to 0.007 eV (0.5%), a wider cell (where the site was the same) by 0.009 eV (0.7%), and more held layers by 0.07 eV (5.0%), where the percentages are of those energies' mean size. The film is taken to be this form of the crystal, though it may grow in another, or be amorphous.", "method": "Plane-wave PAW DFT in our DFT code. rev-vdW-DF2 made the structures and vibrations, from starts that learned potentials proposed, and r²SCAN+rVV10, optB88-vdW and RPBE are single points on those structures. optB88-vdW is close kin to rev-vdW-DF2, so their agreement shows little. RPBE has no dispersion, so it binds large fragments too weakly, to the slab and to each other. A star marks what is adsorbed. Energies are electronic, with no zero-point energy unless they say so. PET-MAD ran with D3 dispersion. The slab is Ni48Si24, with its lowest 32 atoms held, in a cell of 1.05 nm² by 25 Å, with a dipole correction. Its k-mesh is 2×2 shifted for structures and 3×3 for energies, which are extrapolated from a Gaussian smearing of 0.2 eV. Each energy had a search for lower electronic states. rev-vdW-DF2's also tested for a magnet, and the other methods have spin only where it found one. In a bond or a structure the slab's atoms are marked (s) and the layer's (l), and z is from the slab's highest atom under the layer alone. Atoms count as bonded within 1.22 times the sum of their covalent radii plus 0.1 Å, and hollows of different stacking aren't told apart. Wavenumbers are with the slab held still, so by the reduced mass the stretch of a bond to one of its atoms is too low, by up to about half where that atom is much the lighter. The layer is held still too, so the stretch of a heavy atom's bond to one of its light atoms can be several times too low. The layer's copies are spectators, and whatever the equation names is added to them. Every structure has that same count, which stay whole on the slab but are arranged anew, and its energy is taken against the layer alone, as its own search arranged it, which needn't be the lowest way. What is added can squeeze the spectators into the rest of a small cell, which can cost more than on a wide face at this coverage. Only a metal atom that is added, bare or in a complex, may bond to spectators, and not if one of its ligands is their like. Any other bond to one counts as another species, and so as another step. Whether such a layer would form, or last at a process's temperature, isn't tested here. Each reactant and product is at its lowest found, in a cell of its own with the whole layer. But Si2Cl6* was sought by landing the free molecule, so a lower form may lie behind a barrier. A path may pass through such a form, and the values still count from the given one.", "the_layer_alone_in_rev-vdW-DF2": {"copies_by_their_bonds": {"Cl to 2 Ni": 4}}, "search": "The learned potential PET-MAD began 18 scans and 40 guesses with the bonds half made, tried tops in 64 further arrangements of the spectators, and refined the lowest. DFT tried 3 of its lowest paths, and a lower one may exist. Moves between sites, of the spectators too, are taken to be faster than the step.", "known_errors": ["Against 15 barriers of small molecules on Ru, Rh, Ir and NiAl, derived from measurements (three are those of functionals that match molecular beams, one of them RPBE), the mean absolute error was 0.41 eV (46% of the mean size) in rev-vdW-DF2, 0.50 (55%) in r²SCAN+rVV10, 0.35 (39%) in optB88-vdW and 0.16 (18%) in RPBE. On average rev-vdW-DF2 put the 7 from the gas 0.56 eV (77%) too low, the 5 splittings on the surface 0.29 eV (31%) too low and the 3 recombinations 0.28 eV (22%) too high. In rev-vdW-DF2, 29 differences between them of over 0.2 eV (0.87 on average) were 58% off, and 86% had the right sign. So rev-vdW-DF2 missed our pass mark (0.2 eV and 25%, with differences under 50% off and 85% right in sign). RPBE met it. Trends between faces are barely tested. No measured case had a halogen, a precursor or a large ligand, or was on Mo or a silicide.", "That check is of clean faces. Among spectators only two values were checked, water's binding among O on Ru and CO's barrier to burning among O on Rh (with 0.44 of a layer, against the measured 0.5), and the mean absolute error was 0.18 eV (20% of the mean size) in rev-vdW-DF2, 0.33 (37%) in r²SCAN+rVV10, 0.18 (21%) in optB88-vdW and 0.27 (30%) in RPBE. These are too few for a pass.", "A lower arrangement may exist. A fragment that is no step's reactant has seldom had such a start.", "Of 161 random states and tops on covered faces, a search twice as long from another seed found one lower by over 0.1 eV for 29 (18%), by 1.12 eV at most, and only a higher one for 25. It found one for 1 of the 2 that had none.", "In 14 random cases with no spin in the narrower cells, VASP's r²SCAN+rVV10 gave the saddles' heights over their two ends within 0.008 eV of this program's on average (1.0% of their mean size), and 0.04 eV at worst."], "outcome": "The top is a saddle that was converged on DFT's forces, with a negative curvature along its mode. DFT relaxations from its two sides gave the structures before and after it. Those could stop at 0.05 eV/Å, so either may be a shelf and no true minimum. It's the highest point of a path of several stages, not all of which DFT followed. ", "top_above_the_reactants_eV": {"covered": {"rev-vdW-DF2": 0.55, "r²SCAN+rVV10": 0.6, "optB88-vdW": 0.61, "RPBE": 0.89, "range": "0.34 eV, 51% of their mean size (0.06 eV without RPBE)"}, "clean": {"rev-vdW-DF2": 0.27, "r²SCAN+rVV10": 0.32, "optB88-vdW": 0.31, "RPBE": 0.45}}, "top_above_the_free_molecule_eV": {"covered": {"rev-vdW-DF2": -0.67, "r²SCAN+rVV10": -0.94, "optB88-vdW": -0.81, "RPBE": 1.34, "range": "2.28 eV, 243% of their mean size (0.27 eV without RPBE)", "signs": "differ, but only by RPBE's"}, "clean": {"rev-vdW-DF2": -0.83, "r²SCAN+rVV10": -1.02, "optB88-vdW": -0.88, "RPBE": 0.71}}, "rise_of_the_top_from_the_clean_face_eV": {"rev-vdW-DF2": 0.16, "r²SCAN+rVV10": 0.08, "optB88-vdW": 0.07, "RPBE": 0.63, "range": "0.56 eV, 238% of their mean size (0.09 eV without RPBE)", "signs": "agree"}, "rates": {"about": "By transition-state theory, at kT/h over the highest in free energy of the top and the two sides, with no tunnelling, diffusion or count of equivalent paths. Where two fragments meet, a constant is per site, and is to be multiplied by both coverages. The adsorbate's atoms vibrate harmonically on a rigid slab, with imaginary modes and those under 50 cm⁻¹ raised to that, which understates the entropy of what is loosely bound. They leave out the layer's own vibrations and the entropy of its arrangements. The products apart have no energy here, so no rise to them is counted.", "°C": [200, 300, 400], "forward": {"rev-vdW-DF2_zero_point_change_to_the_top_eV": -0.01, "rev-vdW-DF2_prefactor_over_the_top_at_300_°C_per_s": "9.8e+11", "log10_rate_constant_per_s": {"rev-vdW-DF2": [6.2, 7.3, 8.0], "r²SCAN+rVV10": [5.7, 6.8, 7.6], "optB88-vdW": [5.6, 6.7, 7.5], "RPBE": [2.7, 4.3, 5.5], "range": [3.5, 3.0, 2.5], "range_without_RPBE": [0.6, 0.6, 0.5]}}, "from_the_gas": {"about": "Of an ideal gas that is trapped at every collision, and then either leaves or takes this step, on 15 sites a nm². It assumes a free way to where the path begins, which may be a ready hole in the layer, so the real chance may be orders of magnitude lower.", "collisions_per_site_and_s_at_10_Pa": [4900.0, 4500.0, 4100.0], "log10_chance_per_collision_if_the_way_in_is_free": {"rev-vdW-DF2": [-0.1, -0.4, -1.0], "r²SCAN+rVV10": [0.0, 0.0, 0.0], "optB88-vdW": [0.0, 0.0, -0.2], "RPBE": [-20.6, -17.9, -16.0], "range": [20.6, 17.9, 16.0], "range_without_RPBE": [0.1, 0.4, 1.0]}}}, "in_rev-vdW-DF2": {"apart": {"Si2Cl6*": "Cl to 1 Ni (×2)"}, "along_the_path": {"before": {"eV_against_the_top_on_the_structures_mesh": -0.55, "parting_Cl1–Si2_Å": 2.1, "bonded": "Cl to 1 Ni (×2)"}, "top": {"eV_against_the_top_on_the_structures_mesh": 0.0, "parting_Cl1–Si2_Å": 2.17, "bonded": "Cl to 1 Ni (×2); Si to 1 Ni"}, "after": {"eV_against_the_top_on_the_structures_mesh": -0.85, "parting_Cl1–Si2_Å": 3.0, "bonded": "Cl to 2 Ni; Si to 1 Ni; Cl to 1 Ni"}}, "at_the_top": {"bonds_to_the_slab_Å": {"Cl1–Ni(s)": [2.25], "Si2–Ni(s)": [2.72], "Cl6–Ni(s)": [2.29]}, "own_bonds_Å": {"Cl1–Si2": 2.17, "Si2–Cl3": 2.08, "Si2–Cl4": 2.08, "Si2–Si5": 2.35, "Si5–Cl6": 2.11, "Si5–Cl7": 2.04, "Si5–Cl8": 2.04}, "bader_charge_e": -0.15, "bader_charges_e": {"Cl1": -0.63, "Si2": 1.98, "Cl3": -0.7, "Cl4": -0.7, "Si5": 2.01, "Cl6": -0.67, "Cl7": -0.7, "Cl8": -0.72}, "work_function_eV": {"the_layer_alone": 5.83, "with_it": 5.4}, "wavenumbers_cm-1": "89i 31 37 46 53 77 84 102 106 122 142 148 176 196 205 230 248 300 365 471 497 515 572 577", "to_the_nearest_spectators_Å": ["Cl1–Cl(l) 3.27", "Cl4–Cl(l) 3.36", "Cl8–Cl(l) 3.38"], "structure_Å": "Cl1 0.00 0.00 2.08; Si2 0.18 -2.10 2.62; Cl3 -0.94 -1.89 4.36; Cl4 -0.32 -4.07 2.17; Si5 2.45 -2.28 3.23; Cl6 3.26 -3.94 2.22; Cl7 2.68 -2.72 5.21; Cl8 3.56 -0.63 2.76; Ni(s) 0.16 -1.06 0.11; Ni(s) 2.89 -3.58 -0.02; Cl(l) -1.36 2.94 1.63; Cl(l) -3.57 -4.74 1.62; Cl(l) 6.56 0.28 1.49"}}, "notes": ["On the clean face, the saddle's mode hardly changes the reacting Cl–Si distance, so it's mainly another motion, such as a turn, a slide or an approach to the slab.", "In RPBE the reactant lies above the free molecule at this structure, so barriers and rates from that state mean little there."], "doubts": ["The barrier to getting through the layer from the gas has no estimate here, and may be what limits this step."], "run_times": ["a search for a fragment's layers with the learned potential PET-MAD (86 atoms): 2,637 s on 16 vCPUs (AMD EPYC).", "anneals by molecular dynamics, and relaxations with a learned potential, and not DFT (76 atoms): 94 s on one shared H100.", "relaxations with a learned potential, and not DFT (76 atoms): 1 s on one shared H100.", "rev-vdW-DF2 relaxation of a slab in our DFT code, 5 runs (76 atoms): 39 to 109 s each on 16 vCPUs (AMD EPYC, Intel Xeon).", "rev-vdW-DF2 single point on a slab in our DFT code, with a search for lower electronic states, 4 runs (76 to 84 atoms): 23 to 317 s each on 16 vCPUs (AMD EPYC).", "a search for a fragment's poses with the learned potential PET-MAD (80 atoms): 563 s on 16 vCPUs (AMD EPYC).", "a search for a step's saddles with the learned potential PET-MAD, 2 runs (80 to 84 atoms): 1,544 to 2,139 s each on 16 vCPUs (AMD EPYC, Intel Xeon).", "a search for a fragment's poses among spectators with the learned potential PET-MAD (84 atoms): 302 s on 16 vCPUs (AMD EPYC).", "rev-vdW-DF2 search for a saddle and its ends in our DFT code, with the learned potential PET-MAD choosing the steps (84 atoms): 1,118 s on 16 vCPUs (Intel Xeon).", "r²SCAN+rVV10 single point on a slab in our DFT code, with a search for lower electronic states, 2 runs (76 to 84 atoms): 237 to 302 s each on 16 vCPUs (Intel Xeon).", "optB88-vdW single point on a slab in our DFT code, with a search for lower electronic states, 2 runs (76 to 84 atoms): 61 to 77 s each on 16 vCPUs (AMD EPYC, Intel Xeon).", "RPBE single point on a slab in our DFT code, with a search for lower electronic states, 2 runs (76 to 84 atoms): 53 to 62 s each on 16 vCPUs (AMD EPYC, Intel Xeon).", "rev-vdW-DF2 force constants of an adsorbate by finite differences in our DFT code, 2 runs (84 atoms): 313 to 866 s each on 16 vCPUs (AMD EPYC, Intel Xeon)."]}